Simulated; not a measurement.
{"material": "WSSe on ZrSe₂", "family": "stacked monolayers of transition-metal dichalcogenides", "design": {"first": "ZrSe2", "second": "WSSe"}, "what": "The band offsets of one monolayer on another. The barrier for an electron is the second sheet's conduction edge less the first's, and for a hole the first's valence edge less the second's. Where a sheet's two faces are of different elements, the one named last faces the other sheet. A polar sheet's free structure may be given either way up. No sheet's stability was tested. Structures are Cartesian, in Å.", "method": "Each free sheet is relaxed in r²SCAN+rVV10 within its structure type, after a rough relaxation in PBEsol. Its band edges against the vacuum are HSE06's, with r²SCAN's shift by spin–orbit coupling. A slightly strained common cell, relaxed in r²SCAN+rVV10, adds the dipole that joining makes. It stands for a twisted or incommensurate stack, on which the spacing and binding depend. The sheets' mixing of states and screening of each other are left out, as are excitons, and an alloy is one ordered cell. All is in VASP, without spin polarisation.", "check_against_measurements": {"summary": "Five measured barriers for electrons, all between dichalcogenides of Mo, W or Pt, were missed by 0.07 eV on average, and the difference between two that share a sheet by 0.13 eV, against 0.29 for predicting no change. Three are differences of excitons' energies that neglect their binding, so are probably too small (Baranowski 2017, Catanzaro 2023, Zhao 2024), one is converted from a valence offset (Li 2021, with Goryca 2019's gaps), and the only one from tunnelling spectra was missed by 0.26 eV (Zhang 2025). No polar sheet, no sheet of Zr, Hf or Pd, and no gap or binding energy was checked.", "properties": {"barrier for electrons": {"bar": "missed, with only five measured junctions and four independent changes, where it asks for six of each (their error in a change was 0.13 eV, against 0.29 for predicting none)", "least_change_taken_as_resolved": "0.3 eV"}}, "failed": {"barrier for holes": "an error in a change of 1.12 eV, against a bar of 0.35 and 1.07 for predicting no change, mostly through three doubtful measurements among nine"}}, "first": {"name": "ZrSe2", "formula": "ZrSe2", "structure_type": "octahedra, like CdI₂", "edges_against_the_facing_vacuum_eV": {"r2SCAN": {"valence": -5.984, "conduction": -5.126}, "HSE06": {"valence": -6.212, "conduction": -4.981}, "HSE06_with_spin_orbit_shift": {"valence": -6.053, "conduction": -4.978}}, "edges_in_this_cell's_zone": ["Γ", "M"], "gap_eV": 1.075, "least_direct_gap_eV": 1.757, "vacuum_rise_from_far_to_facing_side_eV": -0.0, "before_relaxing": {"symbols": ["Se", "Zr", "Se"], "cell": [[3.8896, 0.0, 0.0], [-1.9448, 3.368492, 0.0], [0.0, 0.0, 17.069465]], "positions": [[0.0, 2.245662, 7.0], [0.0, 0.0, 8.534733], [1.9448, 1.122831, 10.069465]]}, "relaxed": {"symbols": ["Se", "Zr", "Se"], "cell": [[3.796468, 0.0, 0.0], [-1.898234, 3.287837, 0.0], [0.0, 0.0, 17.132523]], "positions": [[-0.0, 2.191892, 7.0], [-0.0, 0.0, 8.566262], [1.898234, 1.095946, 10.132523]]}}, "second": {"name": "WSSe", "formula": "WSeS", "structure_type": "trigonal prisms, like MoS₂", "edges_against_the_facing_vacuum_eV": {"r2SCAN": {"valence": -5.272, "conduction": -3.432}, "HSE06": {"valence": -5.459, "conduction": -3.272}, "HSE06_with_spin_orbit_shift": {"valence": -5.229, "conduction": -3.325}}, "edges_in_this_cell's_zone": ["K", "K"], "gap_eV": 1.904, "least_direct_gap_eV": 1.904, "vacuum_rise_from_far_to_facing_side_eV": -0.709, "before_relaxing": {"symbols": ["S", "W", "Se"], "cell": [[3.1702, 0.0, 0.0], [-1.5851, 2.745474, 0.0], [0.0, 0.0, 17.387262]], "positions": [[0.0, 1.830316, 7.0], [0.0, 0.0, 8.583144], [0.0, 1.830316, 10.387262]]}, "relaxed": {"symbols": ["S", "W", "Se"], "cell": [[3.237731, 0.0, 0.0], [-1.618866, 2.803957, 0.0], [0.0, 0.0, 17.230382]], "positions": [[-0.0, 1.869305, 7.0], [-0.0, 0.0, 8.529773], [-0.0, 1.869305, 10.230382]]}}, "alignment": "type II, with electrons in ZrSe₂ and holes in WSSe, 0.37 eV apart", "barriers_from_first_into_second_eV": {"electron": 1.537, "hole": -0.709}, "stack": {"principal_strains": [[-0.0076, -0.0076], [0.0078, 0.0078]], "spacing_A": 3.466, "rigid_binding_meV_per_A2": 15.86, "rise_of_second_sheet_by_the_dipole_eV": -0.115, "before_relaxing": {"symbols": ["Se", "Zr", "Se", "Se", "Zr", "Se", "Se", "Zr", "Se", "S", "W", "Se", "S", "W", "Se", "S", "W", "Se", "S", "W", "Se"], "cell": [[6.52576, 0.0, 0.0], [-3.26288, 5.651475, 0.0], [0.0, 0.0, 23.638905]], "positions": [[2.175254, 3.76765, 7.0], [0.0, 3.76765, 8.566262], [1.087627, 1.883825, 10.132523], [2.175254, 0.0, 7.0], [0.0, 0.0, 8.566262], [-2.175253, 3.76765, 10.132523], [-1.087626, 1.883825, 7.0], [3.26288, 1.883825, 8.566262], [4.350507, -0.0, 10.132523], [0.31, 2.053824, 16.638905], [-1.32144, 2.995737, 15.109132], [0.31, 2.053824, 13.408523], [3.57288, 2.053824, 16.638905], [1.94144, 2.995737, 15.109132], [3.57288, 2.053824, 13.408523], [-1.32144, 4.879562, 16.638905], [0.31, 0.17, 15.109132], [-1.32144, 4.879562, 13.408523], [1.941441, 4.879562, 16.638905], [3.57288, 0.17, 15.109132], [1.941441, 4.879562, 13.408523]]}, "relaxed": {"symbols": ["Se", "Zr", "Se", "Se", "Zr", "Se", "Se", "Zr", "Se", "S", "W", "Se", "S", "W", "Se", "S", "W", "Se", "S", "W", "Se"], "cell": [[6.52576, 0.0, 0.0], [-3.26288, 5.651475, 0.0], [0.0, 0.0, 23.835622]], "positions": [[2.17532, 3.768536, 7.000462], [-4.4e-05, 3.768044, 8.578007], [1.091673, 1.882927, 10.15196], [2.175216, -0.000951, 7.0], [0.000254, -6e-05, 8.578902], [-2.176255, 3.766472, 10.158899], [-1.087478, 1.883949, 7.00064], [3.262921, 1.883648, 8.575366], [4.34743, 0.002089, 10.156991], [0.309223, 2.053993, 16.835622], [-1.323688, 2.997254, 15.313981], [0.304545, 2.054846, 13.62708], [3.572788, 2.05361, 16.834948], [1.941629, 2.994441, 15.31436], [3.572066, 2.052474, 13.617967], [-1.320924, 4.880406, 16.834799], [0.310568, 0.169702, 15.314255], [-1.318566, 4.882781, 13.620074], [1.941922, 4.87911, 16.835196], [3.574351, 0.170231, 15.313261], [1.944334, 4.87594, 13.622763]]}}, "run_times": ["r²SCAN+rVV10 relaxation of a free sheet in VASP, on 8×8 k-points (3 atoms): 303 s on 16 vCPUs (Intel Xeon).", "r²SCAN and HSE06 bands of a free sheet in VASP, on 12×12 k-points (3 atoms): 206 s on 16 vCPUs (AMD EPYC).", "r²SCAN bands of a free sheet with spin–orbit coupling in VASP, on 24×24 k-points (3 atoms): 168 s on 16 vCPUs (AMD EPYC).", "r²SCAN+rVV10 relaxation of a free sheet in VASP, on 10×10 k-points (3 atoms): 328 s on 16 vCPUs (Intel Xeon).", "r²SCAN and HSE06 bands of a free sheet in VASP, on 18×18 k-points (3 atoms): 591 s on 16 vCPUs (AMD EPYC).", "r²SCAN bands of a free sheet with spin–orbit coupling in VASP, on 36×36 k-points (3 atoms): 524 s on 16 vCPUs (AMD EPYC).", "r²SCAN+rVV10 search for the stack's spacing in VASP, on 4×4 k-points (21 atoms): 1,000 s on 16 vCPUs (Intel Xeon).", "r²SCAN+rVV10 relaxation of the stack in VASP, on 4×4 k-points (21 atoms): 623 s on 16 vCPUs (Intel Xeon).", "r²SCAN+rVV10 energy and dipole of the stack in VASP, on 4×4 k-points (21 atoms): 258 s on 16 vCPUs (Intel Xeon).", "r²SCAN+rVV10 energy and dipole of the stack's lower sheet in VASP, on 4×4 k-points (9 atoms): 153 s on 16 vCPUs (Intel Xeon).", "r²SCAN+rVV10 energy and dipole of the stack's upper sheet in VASP, on 4×4 k-points (12 atoms): 182 s on 16 vCPUs (Intel Xeon)."]}